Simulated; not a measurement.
{"formula": "Sc5Ir6Zn", "space_group": "Immm", "property": "Bader charges", "method": {"name": "r²SCAN, with Bader's analysis of the density", "program": "our DFT code", "known_error": "In our tests on over 100 crystals, our DFT code's and VASP's mean charges of an element differed by 0.01 e in the median, and by about 0.3 e at most, in perchlorates, where our DFT code's match a calculation with all the electrons."}, "notes": ["Sites are numbered by element in the order of the structure's list, and are given only where an element's atoms differ by 0.05 e or more.", "A Bader charge is not an oxidation state: in a salt it's usually smaller, and in an alloy it also counts how the atoms share the space.", "Our own script averages the atoms' charges, and gives any maximum of the density on a bond between two like atoms of a non-metal or metalloid to those atoms.", "Electrons between the atoms, as in an electride, count as an atom's unless the density has a maximum there.", "The values leave out spin–orbit coupling."], "structure": {"cell": {"a": 4.488, "b": 6.368, "c": 13.448}, "sites": [["Sc", "2a", 0, 0, 0], ["Sc", "4i", 0, 0, 0.339], ["Sc", "4j", 0.5, 0, 0.1676], ["Ir", "4h", 0, 0.2507, 0.5], ["Ir", "8l", 0, 0.2505, 0.1662], ["Zn", "2d", 0.5, 0, 0.5]], "relaxed_in": "r²SCAN", "starting_structure": "a calculated one from the Alexandria database"}, "values": {"mean_charges_e": {"Sc": 1.62, "Ir": -1.43, "Zn": 0.48}, "charges_of_unlike_sites_e": {"Ir1": -1.37, "Ir2": -1.46}, "mean_basin_volumes_Å3": {"Sc": 9.2, "Ir": 22.4, "Zn": 11.4}}, "ground_state": {"method": "r²SCAN", "program": "our DFT code", "energy_above_hull_meV_per_atom": 7, "magnetic_order": "none"}, "run_times": {"this_property": ["Our DFT code, r²SCAN single point with Bader charges (12 atoms, 480 k-points): 15 s on 16 vCPUs (AMD EPYC)."]}}